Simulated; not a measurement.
{"title": "A matched pair for the selective deposition of Mo: Mo(CO)₆, with nPrCOOH as the inhibitor, on Mo(110) and on SiO₂", "precursor": "Mo(CO)₆ [hexacarbonylmolybdenum]", "inhibitor": "nPrCOOH [butanoic acid]", "co-reactant": "H₂ [hydrogen]", "series": ["Selective deposition: Mo(CO)₆ [hexacarbonylmolybdenum], after each inhibitor, on two surfaces. The first is bare Mo(110), and the second is amorphous SiO₂ with 4.1 OH per nm²"], "method": "Plane-wave PAW DFT, on periodic slabs. Learned potentials quenched any glass and proposed the poses and paths, and r²SCAN+rVV10 refined the lowest, so it gives the structures, bond lengths and charges. The other functionals' energies are single points on those structures, with hybrids only where the slab has a gap. A lower pose or path may exist, and only a few sorts of first reaction were searched. On a layer those were up to three sorts at what is left of the surface, and one attack on the inhibitor.", "known_errors": "Such calculations failed our test of whether they predict a measured selectivity. A kinetic rule, which we fixed beforehand, turned their energies into a call of growth on one surface, on the other, or with no selectivity. It was right for 22 of 50 published cases (44%), where always saying “no selectivity” is right for 25. Of the 25 selective cases it got 6 and had 3 backwards, and it called 9 of the other 25 selective. Where all the functionals agreed it was right for 19 of 38. On 24 further cases it got 11, as does that same guess. This tests the slabs, the energies and that rule together, and says nothing of any one energy's accuracy. The simpler comparisons of rates that are given here weren't tested themselves, and neither they nor the methods' agreement should be read as a forecast of whether or where a film grows. Each surface is one small, ideal patch, which is taken to stay as it is. A rate is that of the most reactive site that was found, however scarce, so a face with few such sites can seem as reactive as one with many. Steps, grain boundaries, dirt, later reactions, the precursor's decomposition in the gas and the growth of nuclei are left out, so a ratio of first steps' rates isn't a film's selectivity. This method's transition states missed our check against measurements: r²SCAN+rVV10 put 18 of 19, mostly of small molecules on silicon and metals, lower against the gas than experiments do, and was off by 0.38 eV on average (76% of their mean size, or 3.7 decades in a rate at 250 °C), and rev-vdW-DF2 by 0.30 eV (59%). A second check judged r²SCAN+rVV10's mean errors by pass marks that we fixed beforehand. Its measurements are mostly of small molecules, and its desorptions mostly of weakly bound ones, near 200 K. The 55 free-energy barriers to desorption from metals were 22% off, mostly too high, which passes, but is no better than guessing one value for all (rev-vdW-DF2 was 30% off, mostly too low, and misses). Without Au and Ag r²SCAN+rVV10's error is 32%, which would miss. The 31 on bare oxides and graphite were 18% off, which passes (rev-vdW-DF2 was 29% off, and misses). The 20 prefactors of desorption were 1.5 decades off, mostly too high, which only just passes, but is no better than guessing one value for all. The 16 free-energy barriers to a first reaction on metals were 26% off, mostly too low, which misses (rev-vdW-DF2 was 26% off, mostly too low, and misses). The 14 free-energy barriers to a layer's decomposition on metals were 51% off, mostly too high, which misses, and is no better than guessing one value for all (rev-vdW-DF2 was 50% off, and misses). The worst was four times too high, in a perfect layer that left its fragments no free site, and 3 more layers gave no value. The 10 chances that a precursor reacts at a collision were 4.2 decades off, too high in 8, which misses, and is no better than guessing one value for all (rev-vdW-DF2 was 4.0 decades off, too high in 8, and misses). About half of those references are our estimates from the dose that saturates a face, whereas the calculation is for its best site. The 12 chances that H₂ or CH₄ reacts at a collision with a metal were 1.6 decades off, too high in 12, which passes (rev-vdW-DF2 was 1.0 decades off, too high in 10, and passes). The 43 full layers' densities were 27% off, which misses. On metals the outcome was right for 42 of 43 molecules that react on heating, and 18 of 27 that leave whole, which misses. Another 5 of its slowest cases hadn't ended. No rate was checked for a precursor of Mo, Ru or Hf, on a native oxide, or for any precursor on a layer. The SiO₂ slab isn't in its lowest form. The values here count from the slab as it was prepared, unless they say otherwise.", "definitions": "Energies are electronic ones, in eV, with no zero-point term. A binding energy, a top and a reaction energy count from the surface and the molecule apart, and are negative where they lie lower. A reaction's top is its highest saddle, or what stands in for one, and its products may lie higher still. Its barrier is that top above the whole molecule's bound state, as it's given. No barrier was searched between that state and the gas or a path's start, so the desorption barrier is taken as the binding's size. A reaction's values are those of the site where its path was followed, and its product may lie lower at another. A table of the fastest reaction's rates takes each method's own fastest at each temperature. But on a layer each reaction's way in from the gas was followed too, and gives the top where it's the harder step. A layer's loss counts from the intact layer, with any co-reactant apart. It's that of one of the better-held molecules, so a weaker one may go sooner, and the last ones later. A method that has no value for it is given r²SCAN+rVV10's in the fates. Those and the uptakes are a freshly dosed layer's, before any co-reactant. A star marks what is bound to the surface, and ·H a molecule or ligand that has taken up a hydrogen.", "rates": {"about": "Rates are by transition-state theory, from each named method's energies on r²SCAN+rVV10's structures, with a value for each temperature. The spread is the range of the methods' logarithms. rev-vdW-DF2 and optB88-vdW are close kin, so their agreement shows little. Gases are ideal, with their translation, rigid rotation, symmetry number and spin. Calculated vibrations are r²SCAN+rVV10's harmonic ones, of the whole molecule and of the surface's light atoms that it engages. A small imaginary one counts as real, and any under 50 cm⁻¹ is raised to that. Estimated vibrations come from a rule of ours, which turns a gas's rigid motions into soft vibrations and is fitted to calculated ones, so their prefactors are only typical ones. On 919 calculated states, most of them outside that fit, it misses the free energy's thermal part by 12% on average (about 13-fold in a rate at 280 °C), and by far more with bulky ligands, so it's shifted to match a like calculated state where there is one. For a bulky precursor that is bonded or reacting on an insulator's layer, that shift instead comes from fits of ours to how tightly its structure is held, made on about 4,000 calculated states. With each face left out in turn, they miss those states' thermal part by 5% on average (about threefold in a rate at 250 °C). They're less sure in the most crowded states, and at a top that is no saddle. On a conductor's layer the same fits are used, and are less sure, since they were made on insulators. They're corrected there by half of their mean miss on the clean face, for that precursor or else for others. Every site is taken to cover 0.2 nm², to match the calculated one, to ignore its neighbours and to trap each molecule that strikes it while it's empty. Desorption follows from that by detailed balance. “At once” marks a constant over kT/h, about 10¹³ s⁻¹, where this theory fails and no spread is given. A reaction's rate is how fast an unreacted site is converted for good, if that were its only reaction. A product can fall back until its by-product leaves, or until a further step uses it up, which is assumed to take a second. Only the time that a site spends unreacted is counted, so a rate can exceed that step's. A layer's group that leaves as a molecule counts as lost only once it's in the gas. An H atom that splits off an arriving molecule on a metal is assumed not to return. The rate includes the wait for a molecule, so it can't exceed the collisions, and methods that all reach that limit may still differ on the barrier. Tunnelling, other conformers and a weakly bound molecule's free gliding are left out, so the spread isn't the whole error. These are single steps on an ideal face, and not rates of growth.", "celsius": [150, 250, 350], "pressures_Pa": {"precursor": 10, "inhibitor": 100, "co-reactant": 100}}, "surfaces": {"Mo(110)": {"is": "bare Mo(110)", "work_function_eV": {"r²SCAN+rVV10": 4.74}}, "SiO₂": {"is": "amorphous SiO₂ with 4.1 OH per nm²", "note": "This is one patch of 1.5 nm² of one glass, whose sites differ from each other and from other patches'. It has strained small rings, and hollows about 5 Å deep.", "slab's_band_edges_from_the_vacuum_eV": {"r²SCAN+rVV10": {"highest_filled": -8.15, "lowest_empty": -1.93}, "HSE06-D3(BJ)": {"highest_filled": -9.09, "lowest_empty": -1.75}}}}, "precursor_on_the_clean_surfaces": {"Mo(110)": {"cell": "1.12 nm², 64 atoms before the gas, 3×3 k-points and 540 eV", "doubts": ["Some of these results are doubtful; see the notes after them."], "whole_molecule": {"held_by": "9 bonds between its C and the face's Mo, 4 bonds between its Mo and the face's Mo and 5 bonds between its O and the face's Mo", "shortest_distances_Å": {"its C to the face's Mo": 2.02, "its Mo to the face's Mo": 2.69, "its O to the face's Mo": 2.12}, "its_most_stretched_bond": "Mo–C, by 22%", "bader_charge_of_the_bound_molecule_e": -3.18, "binding_energy_eV": {"r²SCAN+rVV10": -5.35, "rev-vdW-DF2": -4.77, "optB88-vdW": -4.51, "spread": "0.84 eV (16%)"}, "vibrations": "calculated", "desorption": {"log10_prefactor_per_second_at_250_C": 20.0, "log10_rate_constant_per_second": {"r²SCAN+rVV10": [-44.3, -32.0, -23.7], "rev-vdW-DF2": [-37.4, -26.4, -19.0], "optB88-vdW": [-34.3, -23.9, -16.9], "spread": [10.0, 8.1, 6.8]}}}, "fastest_reaction_by_r²SCAN+rVV10_at_250_C": {"equation": "Mo(CO)₆ → Mo(CO)₅* + CO*", "doubts": ["Some of these results are doubtful; see the notes after them."], "sort": "scission of its Mo–CO bond", "lengths_at_its_top_Å": {"Mo–C, parting": 2.7}, "bader_charge_of_the_gas's_atoms_at_its_end_e": -3.06, "reaction_energy_eV": {"r²SCAN+rVV10": -5.92, "rev-vdW-DF2": -5.3, "optB88-vdW": -5.03, "spread": "0.89 eV (15%)"}, "vibrations": "calculated", "log10_prefactor_per_second_at_250_C": 12.5, "notes_on_the_results": {"doubts": ["One of its bonds parts where no saddle was located, so its saddle is that of another stage.", "Its reaction energy is that of a lower form of the product, to which no way was calculated."]}}, "notes_on_the_results": {"doubts": ["The bound molecule has a bond far longer than in the gas (Mo–C, by 22%), so it's only loosely called whole."]}}, "SiO₂": {"cell": "1.45 nm², 101 atoms before the gas, 1×1 k-points and 540 eV", "whole_molecule": {"held_by": "2 hydrogen bonds between its O and the face's H", "shortest_distances_Å": {"its O to the face's H": 1.9}, "bader_charge_of_the_bound_molecule_e": 0.0, "binding_energy_eV": {"r²SCAN+rVV10": -0.76, "rev-vdW-DF2": -0.64, "optB88-vdW": -0.95, "HSE06-D3(BJ)": -0.89, "ωB97M-V": -0.78, "spread": "0.31 eV (41%)"}, "vibrations": "calculated", "desorption": {"log10_prefactor_per_second_at_250_C": 17.6, "log10_rate_constant_per_second": {"r²SCAN+rVV10": [9.9, 11.4, 12.3], "rev-vdW-DF2": [11.3, 12.5, "at once"], "optB88-vdW": [7.5, 9.5, 10.8], "HSE06-D3(BJ)": [8.3, 10.1, 11.3], "ωB97M-V": [9.6, 11.1, 12.2], "spread": [3.8, 3.0, null]}}}, "fastest_reaction_by_r²SCAN+rVV10_at_250_C": {"equation": "Mo(CO)₆ → Mo(CO)₅* + CO", "sort": "loss of its CO to the gas", "lengths_at_its_top_Å": {"Mo–C, parting": 3.02, "Mo–O, forming": 2.88}, "reaction_energy_with_the_by_product_in_the_gas_eV": {"r²SCAN+rVV10": 0.25, "rev-vdW-DF2": 0.41, "optB88-vdW": 0.06, "HSE06-D3(BJ)": 0.16, "ωB97M-V": 0.05, "spread": "0.36 eV (144%)"}, "desorption_barrier_of_the_by_product_eV": {"r²SCAN+rVV10": 0.11, "rev-vdW-DF2": 0.09, "optB88-vdW": 0.14, "HSE06-D3(BJ)": 0.12, "ωB97M-V": 0.11, "spread": "0.05 eV (45%)"}, "vibrations": "calculated", "log10_prefactor_per_second_at_250_C": 13.3}}}, "inhibitor_on_the_clean_surfaces": {"Mo(110)": {"cell": "1.12 nm², 64 atoms before the gas, 3×3 k-points and 540 eV", "whole_molecule": {"held_by": "1 bond between its C and the face's Mo and 4 bonds between its O and the face's Mo", "shortest_distances_Å": {"its C to the face's Mo": 2.16, "its O to the face's Mo": 2.14}, "its_most_stretched_bond": "C–O, by 20%", "bader_charge_of_the_bound_molecule_e": -1.04, "binding_energy_eV": {"r²SCAN+rVV10": -2.06, "rev-vdW-DF2": -1.79, "optB88-vdW": -1.84, "spread": "0.27 eV (13%)"}, "vibrations": "calculated", "desorption": {"log10_prefactor_per_second_at_250_C": 18.5, "log10_rate_constant_per_second": {"r²SCAN+rVV10": [-5.8, -1.1, 2.0], "rev-vdW-DF2": [-2.6, 1.5, 4.2], "optB88-vdW": [-3.2, 1.0, 3.8], "spread": [3.2, 2.6, 2.2]}}}, "fastest_reaction_by_r²SCAN+rVV10_at_250_C": {"equation": "nPrCOOH → C₄H₇O* + O* + H*, in which further bonds part too", "sort": "scission of its O–H bond", "lengths_at_its_top_Å": {"O–H, parting": 1.24}, "bader_charge_of_the_gas's_atoms_at_its_end_e": -2.72, "reaction_energy_eV": {"r²SCAN+rVV10": -4.62, "rev-vdW-DF2": -4.22, "optB88-vdW": -4.25, "spread": "0.40 eV (9%)"}, "vibrations": "calculated", "log10_prefactor_per_second_at_250_C": 12.6, "notes_on_the_results": {"doubts": ["Bonds other than its own changed too, and the energies include that."]}}, "other_reactions": [{"equation": "nPrCOOH → C₄H₇O₂* + H*, by C–H scission", "doubts": ["Some of these results are doubtful; see the notes after them."], "r²SCAN+rVV10": {"reaction_energy_eV": -2.21}, "notes_on_the_results": {"doubts": ["Its reaction energy is that of a lower form of the product, to which no way was calculated."]}}]}, "SiO₂": {"cell": "1.45 nm², 101 atoms before the gas, 1×1 k-points and 540 eV", "whole_molecule": {"held_by": "2 hydrogen bonds between its O and the face's H and 1 hydrogen bond between its H and the face's O", "shortest_distances_Å": {"its O to the face's H": 1.76, "its H to the face's O": 1.81}, "bader_charge_of_the_bound_molecule_e": 0.03, "binding_energy_eV": {"r²SCAN+rVV10": -1.33, "rev-vdW-DF2": -1.25, "optB88-vdW": -1.48, "HSE06-D3(BJ)": -1.36, "ωB97M-V": -1.31, "spread": "0.23 eV (17%)"}, "vibrations": "calculated", "desorption": {"log10_prefactor_per_second_at_250_C": 18.6, "log10_rate_constant_per_second": {"r²SCAN+rVV10": [3.9, 6.7, 8.6], "rev-vdW-DF2": [4.9, 7.5, 9.3], "optB88-vdW": [2.1, 5.2, 7.4], "HSE06-D3(BJ)": [3.5, 6.4, 8.4], "ωB97M-V": [4.1, 6.9, 8.8], "spread": [2.8, 2.3, 1.9]}}}, "fastest_reaction_by_r²SCAN+rVV10_at_250_C": {"equation": "OH* + nPrCOOH → C₄H₇O₂* + H₂O", "sort": "condensation of its O–H with the face's O–H group", "lengths_at_its_top_Å": {"O–H, parting": 1.15, "Si–O, parting": 1.78, "H–O, forming": 1.24, "Si–O, forming": 1.83}, "reaction_energy_with_the_by_product_in_the_gas_eV": {"r²SCAN+rVV10": -0.08, "rev-vdW-DF2": -0.03, "optB88-vdW": -0.2, "HSE06-D3(BJ)": -0.11, "ωB97M-V": -0.15, "spread": "0.17 eV"}, "the_same_with_the_product_settled_to_a_lower_form_which_the_rates_do_not_use_eV": {"r²SCAN+rVV10": -0.32, "rev-vdW-DF2": -0.32, "optB88-vdW": -0.47, "HSE06-D3(BJ)": -0.39, "ωB97M-V": -0.36, "spread": "0.15 eV (47%)"}, "desorption_barrier_of_the_by_product_eV": {"r²SCAN+rVV10": 0.62, "rev-vdW-DF2": 0.61, "optB88-vdW": 0.65, "HSE06-D3(BJ)": 0.62, "ωB97M-V": 0.54, "spread": "0.11 eV (18%)"}, "vibrations": "calculated", "log10_prefactor_per_second_at_250_C": 12.6}, "other_reactions": [{"equation": "nPrCOOH → C₄H₇O₂* + H*, by O–H scission, opening one of the face's Si–O bonds", "r²SCAN+rVV10": {"reaction_energy_eV": -0.87}, "notes_on_the_results": {"doubts": ["At 250 °C its product mostly falls back."]}}]}}, "inhibitor_layers": {"Mo(110)": {"form": "a layer of C₄H₇O and O from nPrCOOH, held by C–Mo and O–Mo bonds (nPrCOOH → C₄H₇O* + O* + ½ H₂)", "doubts": ["Some of these results are doubtful; see the notes after them."], "molecules_in_the_cell": 6, "molecules_per_nm2": 3.9, "height_Å": 5.7, "bonds_to_the_face_of_its_largest_fragment": {"C–Mo": {"for_each_molecule": 3.0, "mean_Å": 2.28}, "O–Mo": {"for_each_molecule": 2.2, "mean_Å": 2.17}}, "share_of_the_face_hidden_from_above": 0.97, "widest_opening_from_above_Å": 0.7, "widest_opening_with_one_missing_Å": 2.4, "energy_of_adding_the_first_eV": {"r²SCAN+rVV10": -4.09, "rev-vdW-DF2": -3.81, "optB88-vdW": -3.86, "spread": "0.28 eV (7%)"}, "loss_by_heat": {"equation": "C₄H₇O* → C₃H₇* + CO*", "doubts": ["An acid's layer on a metal may also decompose by C–O or C–H scission, which wasn't searched, and so may go far sooner than this.", "Some of these results are doubtful; see the notes after them."], "reaction_energy_eV": {"r²SCAN+rVV10": 1.34, "rev-vdW-DF2": 1.34, "optB88-vdW": 1.33, "spread": "0.01 eV (1%)"}, "vibrations": "calculated and estimated", "notes_on_the_results": {"doubts": ["By r²SCAN+rVV10 at 250 °C its product mostly falls back, so its rate of crossing is an upper limit on its decomposing by this path.", "In C₄H₇O* → C₃H₇* + CO* nothing was followed to the gas. Its products lie where the path ended, which may be far above their lowest places. So the molecule may decompose nearly as fast as it crosses that top."]}}, "loss_by_H₂": {"equation": "C₄H₇O* + H₂ → C₄H₈O + H* (one of its paths)", "doubts": ["Some of these results are doubtful; see the notes after them."], "reaction_energy_with_the_by_product_in_the_gas_eV": {"r²SCAN+rVV10": 0.97, "rev-vdW-DF2": 0.9, "optB88-vdW": 1.03, "spread": "0.13 eV (13%)"}, "vibrations": "calculated", "log10_rate_per_molecule_per_second": {"r²SCAN+rVV10": [-2.8, -0.6, 0.5], "rev-vdW-DF2": [-2.2, -0.6, 0.2], "optB88-vdW": [-3.5, -1.2, 0.0], "spread": [1.3, 0.6, 0.5]}, "notes_on_the_results": {"doubts": ["One of its bonds parts where no saddle was located, so its saddle is that of another stage.", "The layer is crowded, in that its weakest molecule gains 1.3 eV less than a lone one in r²SCAN+rVV10. Any one molecule's loss can relieve that, so a fast loss may only thin the layer."]}}, "notes_on_the_results": {"doubts": ["A lone molecule's first product reacted further as DFT relaxed it, and the layer is of what it became. In a crowded layer that might not happen."]}}, "SiO₂": {"form": "a layer of C₄H₇O₂ from nPrCOOH, held by O–Si bonds, in place of some of the face's OH (nPrCOOH + OH* → C₄H₇O₂* + H₂O)", "molecules_in_the_cell": 5, "molecules_per_nm2": 3.4, "height_Å": 3.8, "bonds_to_the_face": {"O–Si": {"for_each_molecule": 1.0, "mean_Å": 1.64}}, "hydrogen_bonds": {"the face's O–H to its O": {"for_each_molecule": 0.2, "mean_Å": 1.76}}, "share_of_the_face_hidden_from_above": 0.82, "widest_opening_from_above_Å": 2.8, "widest_opening_with_one_missing_Å": 3.6, "face's_protons_left_in_the_cell": {"O–H": 1}, "energy_of_adding_the_first_eV": {"r²SCAN+rVV10": -0.29, "rev-vdW-DF2": -0.31, "optB88-vdW": -0.46, "HSE06-D3(BJ)": -0.38, "ωB97M-V": -0.34, "spread": "0.17 eV (59%)"}, "loss_by_heat": {"equation": "C₄H₇O₂* + H* → C₃H₈ + CO₂*", "doubts": ["The step C₄H₇O₂* + H* → nPrCOOH uses up a cell's 1 remaining acidic H, so by itself it can take at most 1 of its 5 molecules, and only thins the layer.", "The step C₄H₇O₂* + H* → C₃H₈ + CO₂* uses up a cell's 1 remaining acidic H, so by itself it can take at most 1 of its 5 molecules, and only thins the layer.", "Some of these results are doubtful; see the notes after them."], "reaction_energy_with_the_by_product_in_the_gas_eV": {"r²SCAN+rVV10": 1.91, "rev-vdW-DF2": 1.82, "optB88-vdW": 1.98, "HSE06-D3(BJ)": 1.92, "ωB97M-V": 1.94, "spread": "0.16 eV (8%)"}, "vibrations": "estimated", "notes_on_the_results": {"doubts": ["A stretch of its way has no located saddle, and a higher one may lie there.", "The layer is crowded, in that its weakest molecule gains 0.3 eV less than a lone one in r²SCAN+rVV10. Any one molecule's loss can relieve that, so a fast loss may only thin the layer."]}}, "loss_by_H₂": {"equation": "C₄H₇O₂* + H₂ → nPrCOOH + H*", "doubts": ["Some of these results are doubtful; see the notes after them."], "reaction_energy_with_the_by_product_in_the_gas_eV": {"r²SCAN+rVV10": 1.33, "rev-vdW-DF2": 1.16, "optB88-vdW": 1.44, "HSE06-D3(BJ)": 1.15, "ωB97M-V": 1.36, "spread": "0.29 eV (22%)"}, "vibrations": "calculated", "log10_rate_per_molecule_per_second": {"r²SCAN+rVV10": [-14.5, -11.1, -8.9], "rev-vdW-DF2": [-14.3, -11.0, -8.8], "optB88-vdW": [-15.1, -11.6, -9.3], "HSE06-D3(BJ)": [-14.5, -11.1, -8.9], "ωB97M-V": [-16.5, -12.8, -10.2], "spread": [2.2, 1.8, 1.4]}, "notes_on_the_results": {"doubts": ["Another proposed path, which might be lower, came to nothing in DFT.", "One of its bonds parts where no saddle was located, so its saddle is that of another stage.", "The layer is crowded, in that its weakest molecule gains 0.3 eV less than a lone one in r²SCAN+rVV10. Any one molecule's loss can relieve that, so a fast loss may only thin the layer."]}}}}, "precursor_on_a_full_layer": {"Mo(110)": {"note": "These take the layer as given, though r²SCAN+rVV10 doesn't show it to stay at 350 °C.", "cell": "1.54 nm², with 166 atoms in the slab and its layer, 2×2 k-points and a cutoff of 540 eV", "whole_molecule": {"held_by": "no bond or hydrogen bond, going by distances", "shortest_distances_Å": {"its C to an inhibitor's H": 2.69}, "height_of_its_Mo_above_the_undisturbed_layer's_highest_heavy_atom_Å": 2.0, "bader_charge_of_the_bound_molecule_e": -0.02, "binding_energy_eV": {"r²SCAN+rVV10": -0.49, "rev-vdW-DF2": -0.38, "optB88-vdW": -0.62, "spread": "0.24 eV (49%)"}, "vibrations": "estimated", "desorption": {"log10_prefactor_per_second_at_250_C": 16.4, "log10_rate_constant_per_second": {"r²SCAN+rVV10": [11.9, 12.7, "at once"], "rev-vdW-DF2": ["at once", "at once", "at once"], "optB88-vdW": [10.3, 11.5, 12.3]}}}, "other_reactions": [{"equation": "Mo(CO)₆ → Mo(CO)₅* + CO*", "doubts": ["Some of these results are doubtful; see the notes after them."], "r²SCAN+rVV10": {"reaction_energy_eV": -0.14}, "notes_on_the_results": {"doubts": ["Its saddle wasn't followed down to the reactants and the products.", "The search moved inhibitors by up to 1.6 Å across the face, and the energies include that. No barrier to those moves was calculated, so the layer may block more than this shows."]}}]}, "SiO₂": {"cell": "1.45 nm², with 156 atoms in the slab and its layer, 1×1 k-points and a cutoff of 540 eV", "whole_molecule": {"held_by": "no bond or hydrogen bond, going by distances", "shortest_distances_Å": {"its O to an inhibitor's H": 2.6}, "height_of_its_Mo_above_the_undisturbed_layer's_highest_heavy_atom_Å": -0.3, "bader_charge_of_the_bound_molecule_e": -0.02, "binding_energy_eV": {"r²SCAN+rVV10": -0.54, "rev-vdW-DF2": -0.46, "optB88-vdW": -0.74, "HSE06-D3(BJ)": -0.59, "ωB97M-V": -0.59, "spread": "0.28 eV (52%)"}, "vibrations": "estimated", "desorption": {"log10_prefactor_per_second_at_250_C": 16.4, "log10_rate_constant_per_second": {"r²SCAN+rVV10": [11.3, 12.3, 12.9], "rev-vdW-DF2": [12.3, "at once", "at once"], "optB88-vdW": [8.9, 10.4, 11.3], "HSE06-D3(BJ)": [10.8, 11.9, 12.6], "ωB97M-V": [10.7, 11.8, 12.6], "spread": [3.4, null, null]}}}, "fastest_reaction_by_r²SCAN+rVV10_at_250_C": {"equation": "[C₄H₇O₂]* + Mo(CO)₆ → [C₄H₇O₂]Mo(CO)₅* + CO, where the inhibitor's group is in square brackets", "doubts": ["Some of these results are doubtful; see the notes after them."], "sort": "an attack at a lone pair of the inhibitor's O", "lengths_at_its_top_Å": {"Mo–C, parting": 2.82, "Mo–O, forming": 2.63}, "reaction_energy_with_the_by_product_in_the_gas_eV": {"r²SCAN+rVV10": 0.09, "rev-vdW-DF2": 0.18, "optB88-vdW": -0.19, "HSE06-D3(BJ)": 0.07, "ωB97M-V": -0.08, "spread": "0.37 eV"}, "desorption_barrier_of_the_by_product_eV": {"r²SCAN+rVV10": 0.1, "rev-vdW-DF2": 0.09, "optB88-vdW": 0.14, "HSE06-D3(BJ)": 0.12, "ωB97M-V": 0.12, "spread": "0.05 eV (50%)"}, "vibrations": "calculated and estimated", "log10_prefactor_per_second_at_250_C": 12.8, "notes_on_the_results": {"doubts": ["Its saddle wasn't followed down to the reactants and the products."]}}, "other_reactions": [{"equation": "Mo(CO)₆ → Mo(CO)₅* + CO", "r²SCAN+rVV10": {"reaction_energy_with_the_by_product_in_the_gas_eV": 0.78}}]}}, "precursor_on_a_layer_with_one_molecule_missing": {"Mo(110)": {"note": "These take the layer as given, though r²SCAN+rVV10 doesn't show it to stay at 350 °C.", "cell": "1.54 nm², with 153 atoms in the slab and its layer, 2×2 k-points and a cutoff of 540 eV", "doubts": ["Some of these results are doubtful; see the notes after them."], "whole_molecule": {"held_by": "bonding of its C to the face's Mo, bonding of its O to the face's Mo and bonding of its Mo to the face's Mo", "shortest_distances_Å": {"its C to the face's Mo": 2.11, "its O to the face's Mo": 2.07}, "height_of_its_Mo_above_the_undisturbed_layer's_highest_heavy_atom_Å": -1.9, "bader_charge_of_the_bound_molecule_e": -1.48, "binding_energy_eV": {"r²SCAN+rVV10": -0.93, "rev-vdW-DF2": -0.55, "optB88-vdW": -0.73, "spread": "0.38 eV (41%)"}, "vibrations": "estimated", "desorption": {"log10_prefactor_per_second_at_250_C": 18.9, "log10_rate_constant_per_second": {"r²SCAN+rVV10": [8.4, 10.4, 11.8], "rev-vdW-DF2": [12.9, "at once", "at once"], "optB88-vdW": [10.7, 12.3, "at once"], "spread": [4.5, null, null]}}}, "other_reactions": [{"doubts": ["Its top is a structure with a sum of its reacting bonds' lengths held where, in DFT's own scan along that, the force on its spring changed sign.", "Some of these results are doubtful; see the notes after them."], "r²SCAN+rVV10": {"reaction_energy_with_the_by_product_in_the_gas_eV": -0.73}, "notes_on_the_results": {"doubts": ["Its top is a constrained structure, and no saddle.", "Other bonds changed too, or an inhibitor was pushed up, and the energies include that."]}}], "notes_on_the_results": {"doubts": ["The whole precursor also has a lower state between the inhibitors. The rates don't wait in it, and so may be too high where it's cool."]}}, "SiO₂": {"cell": "1.45 nm², with 145 atoms in the slab and its layer, 1×1 k-points and a cutoff of 540 eV", "whole_molecule": {"held_by": "no bond or hydrogen bond, going by distances", "shortest_distances_Å": {"its C to an inhibitor's O": 2.99}, "height_of_its_Mo_above_the_undisturbed_layer's_highest_heavy_atom_Å": -0.9, "bader_charge_of_the_bound_molecule_e": -0.02, "binding_energy_eV": {"r²SCAN+rVV10": -0.71, "rev-vdW-DF2": -0.62, "optB88-vdW": -0.89, "HSE06-D3(BJ)": -0.76, "ωB97M-V": -0.73, "spread": "0.27 eV (38%)"}, "vibrations": "estimated", "desorption": {"log10_prefactor_per_second_at_250_C": 16.4, "log10_rate_constant_per_second": {"r²SCAN+rVV10": [9.3, 10.7, 11.6], "rev-vdW-DF2": [10.3, 11.5, 12.3], "optB88-vdW": [7.2, 8.9, 10.1], "HSE06-D3(BJ)": [8.7, 10.2, 11.2], "ωB97M-V": [9.0, 10.5, 11.4], "spread": [3.1, 2.6, 2.2]}}}, "fastest_reaction_by_r²SCAN+rVV10_at_250_C": {"equation": "[C₄H₇O₂]* + Mo(CO)₆ → [C₄H₇O₂]Mo(CO)₅* + CO, where the inhibitor's group is in square brackets", "doubts": ["Its way in between the inhibitors wasn't followed all the way from the gas, and may have a higher point.", "Its by-product was started where a simple model of dispersion holds it well, so it may bind more strongly elsewhere on the surface.", "Some of these results are doubtful; see the notes after them."], "sort": "an attack at a lone pair of the inhibitor's O", "lengths_at_its_top_Å": {"Mo–C, parting": 2.85, "Mo–O, forming": 2.69}, "reaction_energy_with_the_by_product_in_the_gas_eV": {"r²SCAN+rVV10": 0.37, "rev-vdW-DF2": 0.5, "optB88-vdW": 0.2, "HSE06-D3(BJ)": 0.38, "ωB97M-V": 0.25, "spread": "0.30 eV (81%)"}, "desorption_barrier_of_the_by_product_eV": {"r²SCAN+rVV10": 0.19, "rev-vdW-DF2": 0.18, "optB88-vdW": 0.26, "HSE06-D3(BJ)": 0.21, "ωB97M-V": 0.2, "spread": "0.08 eV (42%)"}, "vibrations": "calculated and estimated", "log10_prefactor_per_second_at_250_C": 13.1, "notes_on_the_results": {"doubts": ["Its saddle wasn't followed down to the reactants and the products."]}}, "other_reactions": [{"equation": "Mo(CO)₆ → Mo(CO)₅* + CO", "r²SCAN+rVV10": {"reaction_energy_with_the_by_product_in_the_gas_eV": 0.19}}]}}, "comparison": {"about": "These are calculated steps on ideal slabs, and no forecast of whether or where a film grows, even where the methods agree. A rule that we built on such steps called 22 of 50 published cases of selective deposition rightly (44%), where always saying “no selectivity” gets 25. What follows comes from the same states as the rates above. The precursor's uptake is how often an empty site gains it for at least a second. Where the bound molecule stays that long, every collision is assumed to count, less any that a calculated saddle before that state turns back. Otherwise it's the collisions times the chance of its likeliest reaction that leaves its central atom there. It has a range where a product can fall back or carry that atom off, or where the whole molecule, if it ignored its neighbours, would fill most sites but leaves within a second, as the further step that uses that state up takes a second or no time. Where r²SCAN+rVV10 has a by-product leave within that second, its calculated exit is the further step, and gives no range. By our own criterion the inhibitor stays where a lone molecule takes the layer's form within 100 s at 100 Pa, and then can't return to the gas within a second. A form that loses an H to a metal, or an acidic one to a bare metallic nitride's N or a metal's adsorbed O (whose hop to the metal is assumed), stays instead unless it's over 0.2 eV uphill in free energy, with that H adsorbed or gone as H₂ at 0.1 Pa, and always where we lack the H's energy. The layer is then taken to be complete, unless heat removes one of its molecules, or takes one over the top of a scission on a metal (other than a β hydrogen's), within a second, which may only thin it, and the precursor then has no rate. Nor has it where a form that wouldn't last crosses such a top, or loses one of two fragments other than H, sooner than it returns to the gas. Otherwise, where no form stays the surface is taken to be clean, though a few molecules may still break there, and where only another form does, whose layer wasn't calculated, the precursor has no rate. A layer is full by our own cut-off on what a further molecule gains, and a missing molecule's site is as it was before the inhibitor came. Further bonds, cross-links and reactions of a molecule's leftover ligands are left out, and only a few sorts of loss were searched. A form that has given off a by-product is assumed not to return, though on a hydroxylated oxide it might, by taking a neighbouring OH's proton.", "the_inhibitor's_fate": {"Mo(110)": {"note": "These leave out a possible way of decomposing, which wasn't searched.", "r²SCAN+rVV10": ["stays as fragments", "stays as fragments", "may decompose"], "rev-vdW-DF2": ["stays as fragments", "stays as fragments", "may decompose"], "optB88-vdW": ["stays as fragments", "may decompose", "may decompose"]}, "SiO₂": {"r²SCAN+rVV10": ["stays", "stays unless it decomposes", "stays unless it decomposes"], "rev-vdW-DF2": ["stays unless it decomposes", "stays unless it decomposes", "stays unless it decomposes"], "optB88-vdW": ["stays", "stays unless it decomposes", "stays unless it decomposes"], "HSE06-D3(BJ)": ["stays", "stays unless it decomposes", "stays unless it decomposes"], "ωB97M-V": ["stays", "stays unless it decomposes", "stays unless it decomposes"]}}, "log10_of_the_precursor's_uptake_on_Mo(110)_over_that_on_SiO₂": {"without the inhibitor": {"r²SCAN+rVV10": [9.9, 8.8, 8.1], "rev-vdW-DF2": [11.6, 10.3, 9.3], "optB88-vdW": [7.1, 6.6, 6.2], "spread": [4.5, 3.7, 3.1]}}, "at_250_C": {"the inhibitor": "By r²SCAN+rVV10, on Mo(110) the inhibitor stays as fragments, and on SiO₂ it stays unless it decomposes. On Mo(110) heat breaks up a better-held molecule of the layer in very roughly 10^0 s (C₄H₇O* → C₃H₇* + CO*, +1.3 eV), though its fragments lie so high, where its path ended, that they would nearly always rejoin. What that leaves can differ from the calculated gap. On Mo(110) H₂ removes a better-held molecule of the layer in very roughly 10^1 s (C₄H₇O* + H₂ → C₄H₈O + H* (one of its paths), +1.0 eV), which may only thin it, as it's crowded. What that leaves can differ from the calculated gap. On Mo(110) the layer is of what a lone molecule went on to become (nPrCOOH → C₄H₇O* + O* + ½ H₂) after scission of its O–H bond, which might not happen in a crowd. On Mo(110) one more molecule would still lower the free energy, by about 1.4 eV, so a real layer is probably denser, and may block better. On Mo(110) the layer may decompose far sooner than calculated, by a scission that wasn't searched. On SiO₂ no path was found for a loss by heat (C₄H₇O₂* + H* → nPrCOOH), but its energy is only +1.6 eV, so heat may thin the layer. By optB88-vdW, on Mo(110) it may decompose. The film's own surface is like Mo(110), so in this model further doses of the inhibitor would fare on the film as they do there.", "without the inhibitor": "By r²SCAN+rVV10, on Mo(110) the precursor binds by 5.4 eV and stays, and is assumed to be taken up at every collision, which is an upper limit, as any barrier on its way in is left out. On Mo(110) its bound state already has a bond far longer than in the gas, and so is partly reacted. On SiO₂ the precursor is taken up by reacting (Mo(CO)₆ → Mo(CO)₅* + CO), at about 10^-5 s⁻¹. Its calculated uptake is at least tenfold faster on Mo(110) by all 3 methods."}}, "run_times": {"about": "Measured hours of all the calculations that this pair draws on, most of which other records share. A card is a GPU.", "programs": ["dft", "dft", "PET-MAD-S 1.6.0", "dft-python", "simple-dftd3 1.7"], "r²SCAN+rVV10": {"core_hours": 2114.29}, "rev-vdW-DF2": {"core_hours": 300.81}, "optB88-vdW": {"core_hours": 300.25}, "HSE06-D3(BJ)": {"core_hours": 90.8, "card_hours": 0.05}, "ωB97M-V": {"core_hours": 289.8, "card_hours": 0.11}, "searches, and other runs": {"core_hours": 750.58, "card_hours": 0.31}}}